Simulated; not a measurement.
{"defect": "a dangling bond on N, backed by three Si", "place": "5.1 Å into the amorphous Si₃N₄ from interface 1, Si(111) under Si₃N₄", "stack": "Si₃N₄ on Si(111)", "series": ["the dangling bonds of one stack, in a stack of Si₃N₄ on Si(111)"], "model": "The clean cell has 280 atoms and is 11.5 × 13.3 Å in the plane. It repeats 15 Å of Si and 12 Å of amorphous Si₃N₄, with no vacuum. In the plane the Si has r²SCAN's lattice constant (a = 5.444 Å). The film is one small network of about 2.8 g/cm³, which stands in for the glass. 15% of its atoms are H, which its band edges and permittivity leave out. The channel's atoms with one, two and three bonds to N number 11, 0 and 0 at interface 1, and 11, 0 and 0 at interface 2. The cell has one twofold N atom and one fourfold N atom. The cell is one of 48 networks that were annealed by switching bonds under a model of springs, with 25 H atoms on chosen sorts of site. The learned potential PET-MAD relaxed the lowest, and r²SCAN chose among eight for a low energy, a clean gap, a small field in the channel and a usual density. The cell was aged until 47 anneals and pushes with PET-MAD proposed nothing that r²SCAN put 0.01 eV lower. r²SCAN then relaxed its atoms and its period. A real interface has many local structures, and this is only one.", "method": "Plane-wave PAW DFT in our DFT code, with waves that fade out about a cutoff of 510 eV and end at 561, the one k-point (¼, ¼, ¼) and 0.01 eV of Gaussian smearing. The meta-GGA r²SCAN and the screened hybrid HSE06 each relaxed all the atoms, at a fixed lattice. The learned potential PET-MAD, which knows no charge, relaxed 12 starts near this site and proposed 3 forms. Rough neutral single points, and then the relaxed states' orbitals, suggested which charges could be stable with the Fermi level between about -1.5 and 2.7 eV on HSE06's scale below. No charge past ±4 was tried, nor past ±2 in a cell that differs from the clean one only by an O atom or an added H. r²SCAN relaxed the likeliest forms, and some that were built by rule, with the charge 0 or −1. HSE06 relaxed the lowest of them and further starts, with the charge 0 or −1. Each charge's lowest state was then solved again, in every functional, with a free spin and a search for lower electronic states. A charge counts only if it stays at the defect. Its periodic images are removed by this study's own solution of Komsa and Pasquarello's model, with a Gaussian charge and a fitted dipole between layers of calculated permittivity, lined up at the far atoms. As a check, HSE06 relaxed each state again in a cell of twice the area, without that search. A layer's band edges are calculated apart, in the same functional on a k-mesh, and lined up by the potential at its inner atoms. They are the bulk material's, and lack a thin layer's confinement, though a monolayer's are those of the lone sheet. A crystal's have r²SCAN's shift from spin–orbit coupling, which nothing else has, and a glass's lie in the tails of its bands. No energy has vibrations or temperature.", "known_errors": "Against 10 measured levels of dangling bonds at Si and SiC under SiO₂, HSE06 was 0.58 eV off on average (28% of the gap). That failed our check, as it did no better between like cases than predicting no change. On Si its +1/0 levels were on average 0.31 eV too low (28%), and its 0/−1 levels 0.13 eV too high (12%). On SiC those of a C adatom over a second-layer C, which may not be the measured centre, were 2.01 eV too high (62%). Against 46 measured levels of main-group defects in bulk crystals, placed in the middle of such stacks' channels, HSE06 gave a value for 43, and was 0.13 eV off on average (7% of the gap). That missed our marks, but beat predicting no change between like cases. Against 24 measured levels of transition metals placed likewise, HSE06 was 0.18 eV off on average (13% of the gap). That passed our check. Against 9 measured levels in insulators, which are less surely assigned, HSE06 gave a value for 7, and was 0.54 eV off on average (8% of the insulator's calculated gap), mostly too low. That missed our marks, but beat predicting no change between like cases. Against 36 measured valence offsets at insulators, HSE06 was 0.73 eV off on average (36% of their size), mostly too low. That missed our marks, but beat predicting no change between like cases. HSE06's isotropic hyperfine couplings were a median of 22% from 9 measured ones. That missed our marks, but beat predicting no change between like cases. This stack's HSE06 barrier for holes from Si into amorphous Si₃N₄, as a mean over its interfaces, is 0.50 eV (26%) under the median of 5 laboratories' measurements. This stack's HSE06 barrier for electrons from the valence edge of Si into amorphous Si₃N₄, as a mean over its interfaces, is 0.13 eV (4%) under one laboratory's measurement. At the nitride's K centre (a dangling bond on Si with three N behind it), HSE06 had the neutral's spin on that Si, as measured, at 6 of 6 sites, and the measured negative U at 2 of 6 sites (with no value at 1). The mean of its two levels was 1.22 eV too low (27% of the gap). This is no independent check. A 4×4 k-mesh moved r²SCAN's formation energies of seven defects by up to 0.03 eV (about 1%) in a stack on Si that is 12 Å wide, and a Si vacancy's by 0.18 eV (about 5%) in one of 11 Å. The search for forms had one round unless the method says two, and it can miss a lower one, above all in a glass. After one round, a harder search put some charge over 0.1 eV lower in r²SCAN in 18 of 70 random defects, by 0.55 eV on average (19% of those formation energies) and up to 1.3. After two, a third round did so in 8 of 50 others, by 0.47 eV on average (23% of those formation energies) and up to 1.0. A state with fewer than two unpaired electrons had our DFT code's light search for lower electronic states, and its standard one lowered none of 180 such states. In 139 defects, VASP's r²SCAN levels on the same structures differed by 0.02 eV on average (0.8% of the first layer's HSE06 gap).", "notes": ["It was made by taking an H atom off, so its formation energy counts from the passivated site.", "None of the other charges that were tried gave HSE06 a deep level in that range. This cell can't show a shallow level.", "The defect may have further levels in its own layer's wider gap, since a charge whose orbital lies in the bands of Si can't be kept on it here."], "conventions": "Edges, levels and orbitals count from each functional's own valence edge of Si, where that layer comes nearest to the defect. A formation energy has the Fermi level there, and exchanges atoms with H₂ molecules. Atoms keep their numbers in the clean stack. The near atoms' places count from the defect's centre, with z across the layers. Each is at its periodic image nearest that, so a bond may cross the cell's edge. An IAO charge is an atom's charge in our DFT code's intrinsic atomic orbitals.", "the_site_in_the_clean_stack_in_HSE06": {"atoms": [{"atom": "H134", "bonds_angstrom": ["N 1.024"], "iao_charge": 0.32}, {"atom": "N133", "bonds_angstrom": ["H 1.024", "Si 1.818", "Si 1.875", "Si 1.883"], "bond_angles_degrees": [80.6, 105.1, 110.8, 114.1, 117.6, 122.3], "iao_charge": -0.91}]}, "band_edges_eV": {"HSE06": {"Si": {"valence": 0.0, "conduction": 1.13}, "amorphous Si₃N₄": {"valence": -1.46, "conduction": 2.98}}, "HISS": {"Si": {"valence": 0.0, "conduction": 1.41}, "amorphous Si₃N₄": {"valence": -1.75, "conduction": 3.52}}, "TASK": {"Si": {"valence": 0.0, "conduction": 1.0}, "amorphous Si₃N₄": {"valence": -1.36, "conduction": 3.16}}, "r²SCAN": {"Si": {"valence": 0.0, "conduction": 0.76}, "amorphous Si₃N₄": {"valence": -1.12, "conduction": 2.43}}, "G₀W₀ from HSE06, in the bulk crystal, on HSE06's scale, with no like correction to the defect's levels": {"known_error": "G₀W₀'s edges aren't shown to be better than the hybrids'. It has no vertex terms or vibrations, its gap of Si is 1.41 eV, or 26% over the 1.12 measured at room temperature, and a start from r²SCAN made seven crystals' gaps 6 to 15% narrower.", "Si": {"valence": -0.55, "conduction": 0.86}}}, "lowest held charges as the Fermi level rises through the gap of Si": {"HSE06": ["−1"], "HISS": ["−1"], "TASK": ["−1"], "r²SCAN": ["−1"]}, "charge_states": [{"charge": "−1", "formation_energy_eV": {"HSE06": 1.2, "HISS": 1.41, "r²SCAN": 0.84}, "in_HSE06": {"net_spin_moment_mu_B": 0, "atoms": [{"atom": "N133", "bonds_angstrom": {"Si123": 1.718, "Si204": 1.773, "Si207": 1.787}, "bond_angles_degrees": [82.4, 107.3, 123.1], "iao_charge": -1.11, "iao_charge_in_the_clean_stack": -0.91}], "largest_move_of_a_host_atom_angstrom": {"within 5 Å": 0.18, "beyond": 0.06}, "included_correction_for_periodic_images_eV": 0.12, "near_atoms_angstrom": {"N133": [0.0, 0.0, 0.0], "Si123": [0.78, -0.36, -1.49], "Si204": [-1.53, -0.75, 0.5], "Si207": [-1.06, 1.41, -0.28], "N243": [-2.36, 0.34, -0.54], "H124": [-0.19, 0.02, -2.53], "N279": [-1.27, 2.14, 1.25], "N163": [1.14, -1.98, -1.76], "N245": [-1.92, -0.44, 2.2], "N275": [-0.62, 2.57, -1.42], "N258": [-1.83, -2.36, 0.35], "N234": [1.88, 2.38, 0.06], "N260": [2.36, 0.37, -1.91], "H164": [1.62, -2.42, -0.98], "N274": [1.14, 0.89, 2.87], "Si193": [1.72, 2.24, 1.83], "Si180": [-1.86, 1.18, 2.58]}}, "change of HSE06's formation energy in a cell of twice the area, eV": -0.01}], "charges_tried_and_not_held": {"HSE06": {"0": "a hole lay in the stack's own filled states, wholly or in part"}, "r²SCAN": {"0": "a hole lay in the stack's own filled states, wholly or in part"}}, "agreement_of_the_functionals": {"formation_energies_of_one_sign": "1 of 1"}, "run_times": ["r²SCAN relaxation in our DFT code, 4 runs (279 to 280 atoms): 68 to 380 s each on 16 vCPUs (AMD EPYC, Intel Xeon).", "search of the defect's forms with the learned potential PET-MAD (279 atoms): 263 s on 16 vCPUs (Intel Xeon).", "r²SCAN single point with a search for lower states in our DFT code, 2 runs (279 to 280 atoms): 126 to 153 s each on 16 vCPUs (AMD EPYC, Intel Xeon).", "r²SCAN rough single points on the proposed forms in our DFT code (279 atoms): 57 s on 16 vCPUs (AMD EPYC).", "HSE06 relaxation in our DFT code, 4 runs (279 to 280 atoms): 313 to 1,099 s each on 16 vCPUs (AMD EPYC).", "HSE06 single point with a search for lower states in our DFT code, 2 runs (279 to 280 atoms): 30 to 31 s each on one H200.", "HISS single point with a search for lower states in our DFT code, 2 runs (279 to 280 atoms): 46 to 64 s each on one H200.", "TASK single point with a search for lower states in our DFT code, 2 runs (279 to 280 atoms): 109 to 195 s each on 16 vCPUs (AMD EPYC, Intel Xeon).", "HSE06 relaxation in our DFT code, 2 runs (559 to 560 atoms): 34 to 37 s each on one H200."]}